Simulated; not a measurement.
{"formula": "Cu2CrS4", "space_group": "P-42m", "property": "lattice thermal conductivity", "of": {"temperature_K": 300}, "method": {"name": "the phonons' Boltzmann equation with three-phonon, four-phonon and isotope scattering, and wave-like tunnelling between branches, on forces from r²SCAN+rVV10", "program": "The DFT code, phono3py 4.13 and FourPhonon 1.3, with our own scripts for the force constants", "known_error": "In our test of r²SCAN+rVV10 near 300 K on 14 crystals of layers or chains, and none of molecules, it was typically a factor of 1.4 from the measured value, and mostly too high."}, "notes": ["The crystal is taken as perfectly ordered, and any mixing of its elements on one kind of site, as in a solid solution, would usually lower the conductivity, and greatly if their masses differ widely.", "The conductivity is a mean over directions, for the perfect lattice as it is at 0 K, whether or not that survives to this temperature.", "The force constants were fitted to the forces in 148 randomly displaced supercells, with Born charges found by perturbation theory with r²SCAN.", "Across weak bonds the value is the least sure: in three layered crystals, other random supercells moved it by 11 to 24%, and the ratio of the best direction to the worst by up to 37%.", "The strongest bonds set the cubic forces' share, which says little of a loosely held atom.", "The carriers' medians are weighted by the heat that each mode carries, and that of the free path needn't be the product of the other two. These medians follow whichever modes still carry the heat, so more scattering can raise them.", "The carriers' speed along a direction is only its part that way, and the figures that name no direction are of the mean.", "Branches are counted from the lowest at each wavevector.", "The phonons' mesh has 1,573 wavevectors, and a listed mode's share of the heat is that of all its equivalent wavevectors together. The modes nearest Γ also stand for the longer waves that the mesh misses, so their shares, and those of the lowest frequencies, depend on the mesh.", "Tunnelling between branches is in the conductivity, and is left out of the shares of the heat and of the medians.", "Wavevectors q are in the reciprocal axes of the conventional cell.", "The remaining notes are on the crystal's structure and ground state.", "r²SCAN+rVV10 puts Cu's and Ag's filled d levels too high, so such a compound's gap is typically 0.6 to 1.1 eV too narrow, and can close."], "values": {"conductivity_W_per_m_K": 8.7, "conductivity_by_axis_W_per_m_K": {"a": 12, "b": 12, "c": 1.9}, "isotopically_pure_conductivity_W_per_m_K": 8.8, "conductivity_in_100_nm_grains_W_per_m_K": 5.3, "conductivity_by_axis_within_one_100_nm_grain_W_per_m_K": {"a": 7.4, "b": 7.4, "c": 1.1}, "frequency_below_which_heat_is_carried_in_100_nm_grains_cm-1": {"50%": 66, "90%": 155}, "percent_of_heat_by_the_lowest_three_branches_in_100_nm_grains": 60, "lattice_thermal_diffusivity_mm2_per_s": 4.8, "isochoric_heat_capacity_MJ_per_m3_K": 1.81, "heat_carriers": {"median_free_path_nm": 46, "median_speed_km_per_s": 2.9, "median_lifetime_ps": 16, "percent_of_heat_capacity_that_carries_half_the_heat": 1.9}, "heat_carriers_along_the_best_direction": {"median_speed_km_per_s": 2.5, "median_lifetime_ps": 15, "percent_of_heat_capacity_that_carries_half_the_heat": 1.1}, "heat_carriers_along_the_worst_direction": {"median_speed_km_per_s": 1.5, "median_lifetime_ps": 28, "percent_of_heat_capacity_that_carries_half_the_heat": 0.29}, "frequency_below_which_heat_is_carried_cm-1": {"50%": 49, "90%": 138}, "percent_of_heat_by_frequency_cm-1": {"0 to 20": 10, "20 to 40": 25, "40 to 60": 21, "60 to 80": 16, "80 to 100": 7, "100 to 120": 5, "120 to 140": 7, "140 to 160": 4, "over 160": 4}, "percent_of_heat_by_branch": {"1": 15, "2": 29, "3": 29, "4": 6, "5": 6, "6": 11, "7 to 21": 4}, "modes_that_carry_the_most_heat": [{"branch": 2, "at": "q = (1/11, 0, 0)", "equivalent_wavevectors": 4, "frequency_cm-1": 13, "speed_km_per_s": 2.2, "lifetime_ps": 640, "percent_of_heat": 5.6}, {"branch": 3, "at": "q = (1/11, 0, 1/13)", "equivalent_wavevectors": 8, "frequency_cm-1": 34, "speed_km_per_s": 5.2, "lifetime_ps": 61, "percent_of_heat": 4.6}, {"branch": 3, "at": "q = (1/11, 0, 0)", "equivalent_wavevectors": 4, "frequency_cm-1": 33, "speed_km_per_s": 5.4, "lifetime_ps": 69, "percent_of_heat": 3.6}, {"branch": 3, "at": "q = (1/11, 1/11, 1/13)", "equivalent_wavevectors": 8, "frequency_cm-1": 41, "speed_km_per_s": 4.5, "lifetime_ps": 56, "percent_of_heat": 2.9}, {"branch": 3, "at": "q = (1/11, 1/11, 0)", "equivalent_wavevectors": 4, "frequency_cm-1": 40, "speed_km_per_s": 4.7, "lifetime_ps": 66, "percent_of_heat": 2.1}, {"branch": 2, "at": "q = (1/11, 1/11, 1/13)", "equivalent_wavevectors": 8, "frequency_cm-1": 31, "speed_km_per_s": 3.4, "lifetime_ps": 56, "percent_of_heat": 1.6}, {"branch": 2, "at": "q = (2/11, 1/11, 1/13)", "equivalent_wavevectors": 16, "frequency_cm-1": 40, "speed_km_per_s": 3.5, "lifetime_ps": 24, "percent_of_heat": 1.2}, {"branch": 3, "at": "q = (1/11, 1/11, 2/13)", "equivalent_wavevectors": 8, "frequency_cm-1": 44, "speed_km_per_s": 4.0, "lifetime_ps": 34, "percent_of_heat": 1.2}], "heat_capacity_weighted_anharmonic_linewidth_percent_of_frequency": 1.3, "cubic_forces_at_classical_thermal_displacements_percent_of_harmonic": 17, "four_phonon_percent_of_heat_carrying_phonons_scattering": 9, "tunnelling_percent_of_conductivity": 2}, "structure": {"cell": {"a": 5.207, "c": 5.124}, "sites": [["Cu", "2e", 0.5, 0, 0], ["Cr", "1a", 0, 0, 0], ["S", "4n", 0.2301, 0.2301, 0.2503]], "relaxed_in": "r²SCAN+rVV10", "starting_structure": "a calculated one, made by putting other elements into a structure from the Materials Project or the Crystallography Open Database and relaxing it with the learned potential PET-OMat"}, "ground_state": {"method": "r²SCAN+rVV10", "program": "dft", "energy_above_hull_meV_per_atom": 153, "magnetic_order": "none"}, "notes_on_the_results": {"notes": ["The conductivity would be 10% higher without four-phonon scattering, and 3% lower in the relaxation-time approximation.", "Our own correction for the longest sound waves, which phono3py's mesh samples poorly, gives 10% of the conductivity.", "The grains' walls are taken to scatter every phonon. The conductivity in grains includes 0.20 W/(m K) of tunnelling, which was calculated again with the walls' scattering added to the modes' widths. The values by axis within one grain include tunnelling.", "By the fitted force constants, the lowest optical mode at Γ is 96 cm⁻¹, with 78% of its kinetic energy on Cu and 22% on S; and the lowest mode of the waves that double the cell, at Z, is 31 cm⁻¹, moving the atoms mostly perpendicular to c, with 45% of its kinetic energy on Cu, 39% on S and 15% on Cr. Under 40 cm⁻¹ the fit can be off by tens of cm⁻¹, and can hide a weak instability. A mode can be low because its atoms are heavy, so these shares needn't show which atom is held most loosely.", "A separate calculation of its harmonic spectrum, by frozen waves, found no imaginary mode at its own wavevectors.", "The remaining notes are on the crystal's structure and ground state.", "Another structure of this formula, one built by analogy with a form of Cu₂WS₄, in space group I-42m, lies 7 meV per atom below the crystal."]}, "run_times": {"this_property": ["Drawing of randomly displaced supercells: 1 s on 4 vCPUs (AMD EPYC).", "r²SCAN+rVV10 single point, 152 runs: from 8 s (21 atoms, 48 k-points) to 38 s (35 atoms, 45 k-points) on 16 vCPUs, summing to 41 min.", "r²SCAN DFPT permittivity and Born charges with their ground state (7 atoms, 250 k-points, further k-points of its own for the field's response): 45 s on 4 vCPUs (Intel Xeon 6975P-C).", "phono3py and FourPhonon, phonon Boltzmann transport with three-phonon scattering and randomly sampled four-phonon processes, after a fit of force constants to given forces (7 atoms, 1,573 three-phonon q-points): 4.5 min on 16 vCPUs (Intel Xeon).", "Together these used 12 vCPU-hours."]}}